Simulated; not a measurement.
{"formula": "GaAs", "space_group": "F-43m", "property": "the elastic constants, and the bulk, shear and Young's moduli", "method": {"name": "small strains, starting from the crystal as relaxed in r²SCAN+rVV10", "program": "our DFT code", "run_in": "r²SCAN+rVV10", "as_run": ["Our DFT code strained the relaxed crystal, in r²SCAN+rVV10."], "in_general": "The cell is strained slightly along each independent direction, its atoms are relaxed, and the elastic constants are read from the stresses, in the ground state's own method and magnetic order. The moduli are Hill's means for a dense polycrystal at 0 K. They say how a perfect crystal gives at first, and nothing of when it yields or breaks. Our DFT code, VASP or ABINIT gives the forces and stresses, and our own scripts fit the constants to them. Outside our DFT code they also relax the atoms, and they correct VASP's stress for its cutoff."}, "notes": ["Our DFT code strained the relaxed crystal, in r²SCAN+rVV10."], "values": {"bulk_modulus_in_GPa": 75, "shear_modulus_in_GPa": 48, "Young's_modulus_in_GPa": 118}, "structure": {"cell": {"a": 5.646}, "sites": [["Ga", "4a", 0, 0, 0], ["As", "4c", 0.25, 0.25, 0.25]], "relaxed_in": "r²SCAN+rVV10", "starting_structure": "a measured one from the Crystallography Open Database"}, "notes_on_the_results": {"notes": ["Elastic constants in GPa (atoms relaxed under strains of about 1%): C₁₁ = 119, C₁₂ = 52.9, C₄₄ = 61.1.", "A polycrystal, by Hill's mean: bulk modulus 75.1 GPa, shear modulus 47.9 GPa, Young's modulus 118 GPa, Poisson's ratio 0.24."]}, "run_times": {"this_calculation": ["Our DFT code, r²SCAN+rVV10 relaxation in a fixed cell for the elastic constants, 2 runs (2 atoms, 432 k-points, 3 steps): 37 to 58 s each on 4 vCPUs (Intel Xeon)."]}}